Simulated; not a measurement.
{"formula": "KAcCuO3", "space_group": "C2/m", "property": "altermagnetism and spin splitting", "method": {"name": "r²SCAN+U (U = 3 eV on Cu)", "program": "dft", "known_error": "Its classing of a given order agreed with a second analysis for all 137 antiferromagnets in our tests, so it is as sure as the calculated order and structure."}, "notes": ["The values leave out spin–orbit coupling.", "The remaining notes are on the crystal's structure and ground state.", "In our tests on ten oxides and oxychlorides of divalent Cu, the gap in r²SCAN with a U missed measured ones by 0.4 eV on average, and was from 1.0 too narrow to 0.4 too wide.", "r²SCAN+U can choose the wrong magnetic order, or give one to a crystal that really has none."], "structure": {"cell": {"a": 13.631, "b": 4.035, "c": 7.445, "beta": 106.92}, "sites": [["K", "4i", 0.1379, 0, 0.0663], ["Cu", "4i", 0.4932, 0, 0.7259], ["Ac", "4i", 0.1515, 0, 0.5919], ["O", "4i", 0.0071, 0, 0.2897], ["O", "4i", 0.3433, 0, 0.6371], ["O", "4i", 0.3585, 0, 0.2079]], "relaxed_in": "r²SCAN+U (U = 3 eV on Cu)", "starting_structure": "a calculated one from the Alexandria database"}, "values": {"is_altermagnet": false, "largest_spin_moment_within_a_sphere_μB": 0.53}, "ground_state": {"method": "r²SCAN+U", "program": "dft", "energy_above_hull_meV_per_atom": 6, "magnetic_order": "antiferromagnetic"}, "notes_on_the_results": {"notes": ["In the calculated order, spins are opposed in all of the Cu–Cu pairs at 3.42 Å and in all at 4.03 Å. The real crystal's pattern can be another.", "It isn't an altermagnet, since a translation takes one spin's atoms to the other's, which makes the two spins' bands the same at every k-point. None of the orders that were searched is one."]}}